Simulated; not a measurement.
{"formula": "CsHgAuS2", "space_group": "Cmme", "property": "relaxed structure and formation energy", "method": {"name": "r²SCAN+rVV10", "program": "dft"}, "notes": ["A learned potential took the relaxation's first steps, and DFT finished it. No distortion of lower symmetry was looked for, except any that an order of spins or orbitals brings, so the crystal may be unstable against one.", "The values with spin–orbit coupling rest on a further run, with no atom moved. All the others leave it out.", "The hull is built from a list of measured and predicted phases of these elements, in the same method. Most of those were relaxed by a learned potential and then loosely by DFT, which in a few left the potential's cell as it was.", "In our tests the cohesive energies of 22 transition metals missed by 0.4 eV per atom on average, and a compound carries its elements' errors in proportion.", "Our list of phases has no other structure of this formula, so none was compared.", "The gap in r²SCAN+rVV10 is typically 20 to 30% too narrow, by our tests."], "structure": {"cell": {"a": 6.638, "b": 13.571, "c": 6.243}, "sites": [["Cs", "4g", 0, 0.25, 0.2633], ["Hg", "4a", 0.25, 0, 0], ["Au", "4d", 0, 0, 0.5], ["S", "8m", 0, 0.1102, 0.7821]], "relaxed_in": "r²SCAN+rVV10", "before_relaxation": {"source": "a calculated one, made by putting other elements into a structure from the Materials Project or the Crystallography Open Database and relaxing it with the learned potential PET-OMat", "space_group": "Cmme", "cell": {"a": 7.101, "b": 13.869, "c": 6.361}, "sites": [["Cs", "4g", 0, 0.25, 0.2625], ["Hg", "4a", 0.25, 0, 0], ["Au", "4d", 0, 0, 0.5], ["S", "8m", 0, 0.1028, 0.7878]]}}, "values": {"formation_energy_eV_per_atom": -0.646, "energy_above_hull_meV_per_atom": 10, "cohesive_energy_eV_per_atom": 2.94, "band_gap_eV": 1.89, "gap_is_direct": false, "least_direct_gap_eV": 1.95, "density_g_per_cm3": 7.02, "volume_Å3_per_atom": 28.12, "magnetic_order": "none", "formation_energy_with_spin_orbit_eV_per_atom": -0.642, "band_gap_with_spin_orbit_eV": 1.83, "least_direct_gap_with_spin_orbit_eV": 1.87, "dimensions_of_bonding": 3, "is_polar": false, "nearest_neighbours_Å": {"Au–S": 2.31, "Hg–S": 2.62, "Cs–S": 3.55}, "neighbours": {"Cs": "8 S (2 at 3.55, 2 at 3.75 and 4 at 3.83 Å) and 2 Au at 3.70 Å [distorted CsS₈ cube]", "Hg": "4 S at 2.62 Å [HgS₄ tetrahedron, angles 101 to 117°]", "Au": "2 S at 2.31 Å (180° apart)", "S": "1 Au at 2.31 Å, 2 Hg at 2.62 Å and 4 Cs (1 at 3.55, 1 at 3.75 and 2 at 3.83 Å)"}, "shortest_distances_of_other_pairs_Å": {"Hg–Hg": 3.32, "Au–Au": 3.32, "Hg–Au": 3.54}, "lowest_mixture_of_other_formulas": [{"formula": "Cs2Hg3S4", "space_group": "Ibam", "share_of_atoms": 0.6, "formation_energy_eV_per_atom": -0.75, "structure_is_from": "the Materials Project"}, {"formula": "CsAu3S2", "space_group": "P-3m1", "share_of_atoms": 0.4, "formation_energy_eV_per_atom": -0.515, "structure_is_from": "the Materials Project"}], "energy_above_that_mixture_meV_per_atom": 10}, "notes_on_the_results": {"notes": ["Through its 4 S, Hg shares edges with 2 Hg. That count leaves out Cs and Au.", "The formation energy is relative to bcc Cs, solid Hg, fcc Au and orthorhombic S₈.", "No moments survive from a start with parallel spins.", "The band gap is indirect, from the zone-boundary point k = (0, 0, 0.5) to Γ. The least direct gap lies at the zone-boundary point k = (0, 0, 0.5). Here k is in the reciprocal axes of the conventional cell."], "on_the_method": {"known_error": "On compounds with a large volume per atom in our tests, it missed measured formation enthalpies by 0.06 eV per atom and volumes by 1.7% on average. Its competing phases and elements may have used any of our builds. Put on one zero, their energies agreed within 0.13 meV per atom in nine of ten, but about one magnetic run in fifty ended in another state."}}, "run_times": {"relaxation_and_ground_state": ["The learned potential PET-MAD, first guess at the structure, which DFT may not use (10 atoms): 11 s on 4 vCPUs (Intel Xeon).", "r²SCAN+rVV10 single point, 3 runs (10 atoms): from 14 s (36 k-points, spin-polarised) to 22 s (128 k-points) on 4 vCPUs (Intel Xeon), summing to 50 s.", "r²SCAN+rVV10 relaxation (10 atoms, 36 k-points, 6 steps): 32 s on 4 vCPUs (Intel Xeon).", "r²SCAN+rVV10 single point with band energies (10 atoms, 36 k-points, bands at 63 k-points): 9 s on 16 vCPUs (Intel Xeon).", "r²SCAN+rVV10 single point with band energies, 2 runs (10 atoms, 36 k-points): 17 s (bands at 26 k-points) and 27 s (bands at 10 k-points) on 4 vCPUs (Intel Xeon).", "r²SCAN+rVV10+SOC single point with band energies (10 atoms, 36 k-points, bands at 9 k-points): 16 s on 16 vCPUs (Intel Xeon).", "Together these used 16 vCPU-minutes."]}}